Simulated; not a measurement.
{"formula": "YbAsO4", "space_group": "I4_1/amd", "property": "a calculation that gave no result", "of": {"calculation": "harmonic phonons", "settings": {"functional": "r2SCAN", "listed": true}}, "method": {"name": "harmonic phonons, for the crystal as relaxed in r²SCAN", "program": "dft"}, "notes": ["The remaining notes are on the crystal's structure and ground state.", "r²SCAN binds trivalent Yb too weakly, by about 0.6 eV for each Yb atom beyond its usual error, and divalent YbCl₂ by 0.4, in our tests against measurement. It also puts Yb's filled 4f levels too high, which narrows the gap of a compound of divalent Yb or closes it.", "Beside the open 4f shell of trivalent Ce, Eu or Yb, the gap in r²SCAN usually opens at the 4f levels, and was 4 to 8 times too narrow in our tests on five oxides.", "With spin–orbit coupling a gap in r²SCAN is usually too narrow, so it needn't be nearer the real one than the gap without.", "r²SCAN can choose the wrong magnetic order, or give one to a crystal that really has none."], "caution": "The crystal's structure or ground state is in some doubt; see the notes after the results.", "structure": {"origin_choice": 2, "cell": {"a": 6.985, "c": 6.245}, "sites": [["Yb", "4a", 0, 0.75, 0.125], ["As", "4b", 0, 0.25, 0.375], ["O", "16h", 0, 0.0676, 0.198]], "relaxed_in": "r²SCAN", "starting_structure": "a measured one from the Crystallography Open Database"}, "ground_state": {"method": "r²SCAN", "program": "dft", "energy_above_hull_meV_per_atom": 0, "magnetic_order": "antiferromagnetic", "kind_of_order_is_decided_in_this_method": false}, "notes_on_the_results": {"notes": ["It was stopped before it finished.", "The remaining notes are on the crystal's structure and ground state.", "The magnetic order is undecided, since the states that were compared may fill their orbitals differently."]}, "run_times": {"this_calculation": ["r²SCAN single point, with its SCF unconverged, 90 runs (spin-polarised): from 13 min (24 atoms, 180 k-points) to 1.9 h (48 atoms, 90 k-points) on 16 vCPUs, summing to 82 h.", "r²SCAN single point, 24 runs (spin-polarised): from 11 min (24 atoms, 180 k-points) to 83 min (48 atoms, 90 k-points) on 16 vCPUs (AMD EPYC), summing to 12 h.", "r²SCAN single point, 18 runs (24 atoms, 180 k-points, spin-polarised): 6.9 to 16 min each on 32 vCPUs (AMD EPYC), summing to 3.2 h.", "PBEsol+U single point, 4 runs (24 atoms, spin-polarised): from 17 s (18 k-points, light settings) to 64 s (32 k-points) on 4 vCPUs (AMD EPYC), summing to 2.3 min.", "PBEsol+U single point (24 atoms, 144 k-points, spin-polarised): 45 s on 16 vCPUs (AMD EPYC).", "PBEsol+U search for the lowest filling of the orbitals, 2 runs (24 atoms, 12 k-points, spin-polarised, light settings): 12 s to 1.9 min each on 4 vCPUs (AMD EPYC).", "PBEsol+U relaxation (24 atoms, 32 k-points, spin-polarised, 8 steps): 1.9 min on 16 vCPUs (AMD EPYC).", "PBEsol+U single point with band energies, 2 runs (24 atoms, 144 k-points, spin-polarised): 55 s (bands at 36 k-points) and 67 s (bands at 89 k-points) on 16 vCPUs (AMD EPYC).", "PBEsol+U DFPT permittivity and Born charges with their ground state (24 atoms, 48 k-points, 192-point k-mesh for the field's response in a reduced basis, spin-polarised): 6.6 min on 16 vCPUs (AMD EPYC).", "Together these used 1598 vCPU-hours."]}}